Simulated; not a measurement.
{"formula": "Zr2Ir2BiSb", "space_group": "Pm", "property": "effective masses", "method": {"name": "r²SCAN without spin–orbit coupling or phonons, as the bare bands' conductivity masses, averaged over each edge's carriers at 300 K", "program": "The DFT code and BoltzTraP2 26.3.1", "known_error": "Without spin–orbit coupling, masses in compounds of Tl, Pb, Bi, Po or At can be far off, and in our tests on two lead chalcogenides were about four times the measured ones or more."}, "notes": ["A carrier's mass is the harmonic mean over directions.", "The distance to the next band is the least at one k-point, among the states within 0.1 eV of the edge.", "A density-of-states mass gives the effective density of states at 300 K, and can lie under the conductivity mass where a band isn't parabolic.", "Spin–orbit coupling on its heavy atoms can change the masses markedly.", "The remaining notes are on the crystal's structure and ground state.", "With spin–orbit coupling a gap in r²SCAN is usually too narrow, so it needn't be nearer the real one than the gap without."], "caution": "The crystal's structure or ground state is in some doubt; see the notes after the results.", "structure": {"cell": {"a": 11.061, "b": 4.513, "c": 11.07, "beta": 109.48}, "sites": [["Zr", "1a", 0, 0, 0], ["Zr", "1a", 0.2472, 0, 0.7512], ["Zr", "1a", 0.497, 0, 0.5024], ["Zr", "1a", 0.7495, 0, 0.2562], ["Zr", "1b", 0.1233, 0.5, 0.3802], ["Zr", "1b", 0.3745, 0.5, 0.1274], ["Zr", "1b", 0.6215, 0.5, 0.8755], ["Zr", "1b", 0.8744, 0.5, 0.6274], ["Ir", "1a", 0.0022, 0, 0.7517], ["Ir", "1a", 0.2463, 0, 0.5057], ["Ir", "1a", 0.5036, 0, 0.2573], ["Ir", "1a", 0.7481, 0, 0.0019], ["Ir", "1b", 0.1249, 0.5, 0.1222], ["Ir", "1b", 0.3694, 0.5, 0.8732], ["Ir", "1b", 0.6179, 0.5, 0.623], ["Ir", "1b", 0.8745, 0.5, 0.3838], ["Bi", "1a", 0.2486, 0, 0.2531], ["Bi", "1a", 0.4981, 0, 0.0027], ["Bi", "1a", 0.7482, 0, 0.7512], ["Bi", "1b", 0.8744, 0.5, 0.1286], ["Sb", "1a", 0.9984, 0, 0.5034], ["Sb", "1b", 0.1238, 0.5, 0.8761], ["Sb", "1b", 0.3721, 0.5, 0.627], ["Sb", "1b", 0.6237, 0.5, 0.3787]], "relaxed_in": "r²SCAN", "starting_structure": "a calculated one from the Open Quantum Materials Database"}, "values": {"electron_mass_mₑ": 0.25, "electron_masses_by_direction_mₑ": {"along b": 0.23, "at 12° from c": 0.24, "at 12° from the normal to the bc plane": 0.27}, "electron_density_of_states_mass_mₑ": 0.22, "effective_density_of_conduction_states_at_300_K_per_cm3": 2.6e+18, "conduction_bottom_at": "Γ", "distance_to_the_next_conduction_band_eV": 0.37, "hole_mass_mₑ": 0.59, "hole_masses_by_direction_mₑ": {"along b": 0.52, "at 10° from the normal to the bc plane": 0.58, "at 10° from c": 0.7}, "hole_density_of_states_mass_mₑ": 1.7, "effective_density_of_valence_states_at_300_K_per_cm3": 5.4e+19, "valence_top_at": "Γ", "distance_to_the_next_valence_band_eV": 0.0}, "ground_state": {"method": "r²SCAN", "program": "dft", "energy_above_hull_meV_per_atom": 1, "magnetic_order": "none"}, "notes_on_the_results": {"notes": ["The remaining notes are on the crystal's structure and ground state.", "The ground state's band edges weren't searched for again with spin–orbit coupling, so its gap with that may be too wide.", "Spin–orbit coupling narrows the gap in r²SCAN little, if at all. In our tests on such compounds of Pb, Bi or Po, that gap was typically 20 to 30% narrower than HSE06's, which may itself be too wide."]}, "run_times": {"this_property": ["r²SCAN single point with band energies, 6 runs (24 atoms, 16 k-points): from 28 s (bands at 33 k-points) to 3.8 min (bands at 320 k-points) on 16 vCPUs (AMD EPYC), summing to 15 min.", "BoltzTraP2, band interpolation and Boltzmann transport (24 atoms, 10 bands, 758 irreducible k-points): 18 s on 4 vCPUs (AMD EPYC).", "Together these used 4.0 vCPU-hours."]}}